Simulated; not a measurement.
{"formula": "Gd2PtAl6Si4", "space_group": "R-3m", "property": "magnetic ground state among collinear orders", "method": {"name": "r²SCAN", "program": "dft", "known_error": "On compounds whose moments are Gd's in our tests, it told rightly whether a magnet has a net moment or is an antiferromagnet in 74 of 88, and gave a net moment to 14 of the 68 antiferromagnets. Its competing phases and elements may have used one too. Put on one zero, their energies agreed within 0.13 meV per atom in nine of ten, but about one magnetic run in fifty ended in another state."}, "notes": ["The moments are spins alone, and a site's is that within a sphere whose radius is about 0.4 of its atom's shortest bond.", "The values with spin–orbit coupling rest on a further run, with no atom moved and the spins started along c. All the others leave it out.", "The polarisation is averaged over about 0.1 eV.", "r²SCAN can choose the wrong magnetic order in a metal."], "caution": "Some of these results are doubtful; see the notes after them.", "structure": {"cell": {"a": 4.154, "c": 51.229}, "sites": [["Gd", "6c", 0, 0, 0.4334], ["Pt", "3a", 0, 0, 0], ["Al", "6c", 0, 0, 0.0493], ["Al", "6c", 0, 0, 0.1848], ["Al", "6c", 0, 0, 0.3183], ["Si", "6c", 0, 0, 0.1353], ["Si", "6c", 0, 0, 0.2668]], "relaxed_in": "r²SCAN", "starting_structure": "a measured one from the Crystallography Open Database"}, "values": {"magnetic_order": "ferromagnetic", "kind_of_order_is_decided_in_this_method": false, "net_moment_μB_per_formula_unit": 14.31, "magnetisation_T": 0.65, "site_moments_μB": {"Gd": 7.07}, "spin_polarisation_at_fermi_level_percent": 9, "with_spin_orbit": {"sizes_of_spin_moments_μB": {"Gd": 7.06}, "net_spin_moment_μB_per_formula_unit": 14.46}, "without_it_on_the_same_k_points": {"sizes_of_spin_moments_μB": {"Gd": 7.09}, "net_spin_moment_μB_per_formula_unit": 14.52}, "list_of_orders": [{"order": "parallel spins", "energy_meV_per_magnetic_atom": 0}, {"order": "spins opposed in none of the Gd–Gd pairs at 4.15 Å, none at 6.82 Å and all at 10.53 Å", "energy_meV_per_magnetic_atom": 1.0}, {"order": "spins opposed in none of the Gd–Gd pairs at 4.15 Å, all at 6.82 Å and all at 10.53 Å", "energy_meV_per_magnetic_atom": 1.3}, {"order": "spins opposed in none of the Gd–Gd pairs at 4.15 Å, all at 6.82 Å and none at 10.53 Å", "energy_meV_per_magnetic_atom": 1.9}]}, "ground_state": {"method": "r²SCAN", "program": "dft", "energy_above_hull_meV_per_atom": 0}, "notes_on_the_results": {"notes": ["A first run with spin–orbit coupling lost most or all of the spin moments, or their order. So the values with the coupling are from a repeat from larger moments, which ended with a free energy 721.5 meV per atom lower. The first runs, with the coupling and without it, were on the DFT code, and the repeats on 0.2.0.", "By their coarse meshes of k-points, the list's energies can be several meV off.", "The magnetic order is undecided, since the lowest states are too close to rank with confidence. One of them has opposed spins and no net moment, and the values are for another.", "This is the lowest state found from nine collinear starts. The list's distances and energies, per Gd, are from rougher runs with fewer k-points, on the structure relaxed from parallel spins. With the full k-points, and relaxed only where that promised a gain, the best other state lies within 0.1 meV per Gd of it. The list leaves out further states, from +3.7 up."]}}